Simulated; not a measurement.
{"formula": "Sc3ZnO", "space_group": "Pm-3m", "property": "surface energy and work function", "of": {"face": "(1 1 0)", "terminations": ["ScZnO, with 2 Sc at 1.54 Å beneath it as cut", "2 Sc, with ScZnO at 1.54 Å beneath it as cut"]}, "method": {"name": "r²SCAN on a slab", "program": "dft", "known_error": "In our r²SCAN tests, work functions were 0.2 eV too low on average and up to 0.7 (37 faces of 16 crystals), and five elements' mean surface energies within 21% of measurement; compounds' are untested."}, "notes": ["The surface stress is rough: in our test on one face of a metal, it went from 0.8 to 1.9 N/m with the mesh and the thickness.", "The cut breaks 22.5 Sc–Sc (3.07 Å), 22.5 Sc–Zn (3.07 Å) and 7.5 Sc–O (2.17 Å) bonds per nm², for the two new faces together.", "The slab's two sides differ, so its energy and stress are their means, and any pair of numbers is in the order of the terminations.", "The slab is bare and stoichiometric. A learned potential (PET-OMat) chose its cut and starting positions, from which r²SCAN relaxed it, with its middle held. A reconstruction may have been missed, and no other thickness was tried."], "structure": {"cell": {"a": 4.346}, "sites": [["Sc", "3c", 0, 0.5, 0.5], ["Zn", "1a", 0, 0, 0], ["O", "1b", 0.5, 0.5, 0.5]], "relaxed_in": "r²SCAN", "starting_structure": "a calculated one from the Open Quantum Materials Database", "slab": {"atoms": 25, "thickness_A": 15.4, "surface_cell": {"a": 4.35, "b": 6.15, "gamma": 90.0}}}, "values": {"mean_surface_energy_J_per_m2": 1.75, "work_function_eV": [2.87, 2.96], "mean_tensile_surface_stress_averaged_over_directions_N_per_m": 1.5, "outer_atoms_move_out_from_slab_middle_A": [{"Sc": 0.1, "O": -0.1, "Zn": -0.33}, {"Sc": 0.03}]}, "ground_state": {"method": "r²SCAN", "program": "dft", "energy_above_hull_meV_per_atom": 0, "magnetic_order": "none"}, "notes_on_the_results": {"notes": ["Another cut of this face gives 1.66 J/m²."]}, "run_times": {"this_property": ["The learned potential PET-OMat, first guess at the structure, which DFT may not use (5 atoms): 9 s on 4 vCPUs (AMD EPYC).", "The learned potential PET-OMat, screening and relaxations of candidate slabs, 3 runs (at most 112 atoms): from 54 s (1 face) to 88 s (7 faces) on 16 vCPUs, summing to 3.6 min.", "r²SCAN relaxation in a fixed cell (20 atoms, 81 k-points, cell with vacuum, 4 steps): 47 s on 4 vCPUs (Intel Xeon 6975P-C).", "r²SCAN single point, 3 runs: from 11 s (5 atoms, 2,535 k-points) to 46 s (20 atoms, 169 k-points, cell with vacuum) on 4 vCPUs (Intel Xeon), summing to 96 s.", "r²SCAN single point (10 atoms, 1,404 k-points): 36 s on 16 vCPUs (AMD EPYC).", "r²SCAN relaxation in a fixed cell, 4 runs (cell with vacuum): from 26 s (25 atoms, 54 k-points, 4 steps) to 1.7 min (60 atoms, 24 k-points, 6 steps) on 16 vCPUs (AMD EPYC), summing to 3.2 min.", "r²SCAN single point, 4 runs (cell with vacuum): from 27 s (30 atoms, 81 k-points) to 1.7 min (60 atoms, 54 k-points) on 16 vCPUs (AMD EPYC), summing to 3.5 min.", "r²SCAN single point (5 atoms, 2,106 k-points): 37 s on 4 vCPUs (AMD EPYC).", "Together these used 3.1 vCPU-hours.", "These runs were for 5 cuts of its faces together."]}}